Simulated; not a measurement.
{"property": "core-level binding energies and their shifts (XPS)", "surface": "bare C54-TiSi₂(001)", "species": "SiCl4 (silicon tetrachloride), after a reaction on the surface. It is split into Cl3Si (bonded to the surface's Si and Ti) and Cl (bonded to the surface's Ti). Within the adsorbate 1 Si–Cl bond opened.", "structure_from": "r²SCAN+rVV10 in our DFT code relaxed it, after a search with a learned potential. That search was for the whole adsorbate and met this product on the way, so other products may lie lower, and the barrier to it wasn't calculated. In that functional it lies at -2.83 eV from the clean slab and the free adsorbate.", "series": ["Core levels of the products of the adsorption of the chlorosilanes on bare C54-TiSi₂(001), changing the number of Cl", "Core levels of the products of the adsorption of the methylchlorosilanes on bare C54-TiSi₂(001), changing the number of Cl", "Core levels of the products of the adsorption of the compounds SiX4 on bare C54-TiSi₂(001), changing the ligands", "Core levels of the products of the adsorption of the compounds MCl4 on bare C54-TiSi₂(001), changing the central atom M", "Core levels of the products of the adsorption of SiCl4 on bare silicides and aluminides, changing the compound"], "slab": "The slab was cut from the bulk crystal, with 4 atomic layers. The lowest 2 are held at the bulk's places. Here its cell has 32 Ti, 65 Si and 4 Cl in all, on 1.57 nm², which makes 0.64 of the added species per nm². This four-layer slab takes a slight (2×1) distortion, which is calculated and not a measured one. The clean face is metastable, as a rearranged form of a slab of 96 atoms lies about 1.1 eV lower in r²SCAN+rVV10.", "definition": "A binding energy is the energy that takes one electron out of that atom's core shell, with the other electrons relaxed and the nuclei held, as in the main line of an X-ray photoelectron spectrum (XPS). It counts from the Fermi level. For a shift from a gas, the clean face's work function is added. A shift is this line less the other, so that a positive one is a higher binding energy. Its initial-state part is the change in the depth of the shell's Kohn–Sham level without a hole, and its final-state part is the rest, which is negative where the hole is better screened. Satellites, multiplets and vibrations are left out.", "method": "Plane-wave PAW DFT in VASP 6.6.1, in r²SCAN, RPBE and PBEsol, all on that one structure, with a cutoff of 450 eV, real-space projectors, Gaussian smearing of 0.15 eV, a Γ-centred 3×3 mesh, and the Coulomb kernel cut off across the vacuum. The PAW files are Ti_sv, Si_GW and Cl_GW. Each energy is the difference of two self-consistent total energies, with and without the hole (ΔSCF). The hole is spherical and has no spin, and the rest of the core is frozen. The runs have no spin. The electron goes to the Fermi level. Our own classical correction, for a charge and its mirror image with the calculated dipole, takes out the repulsion of the hole's periodic images. Charges are Bader's, from critic2, and count the hole's own. They're only a rough guide to a shift, since a hole makes its atom's basin swell, and the border between two atoms of one element moves easily. So a species' gain of Bader electrons overstates what the hole draws from the slab, most of all where its atom is bonded to the surface. A bond here is a distance within about 0.4 Å of the sum of two covalent radii.", "scale": "The calculation gives only differences, so each functional is made to match one measured line of each element, which no shift depends on: Si 2p3/2 at 107.1 eV in SiH4 gas (our estimate from the 107.3 eV that Ozaki et al., 2016 give for Si 2p, which we take for the doublet's centre); Cl 2p3/2 at 207.39 eV in HCl gas (as given by Beach, 1985); Ti 2p3/2 at 453.8 eV from the Fermi level in titanium (as given by the X-Ray Data Booklet).", "known_errors": "Our lab check was on faces of metals, clean and with atoms or small molecules. r²SCAN missed 19 measured shifts of the substrate's own top atoms by 0.07 eV on average, or 20% of their mean size (RPBE by 0.06 eV and PBEsol by 0.06 eV), and by 0.1 at most, and had the right sign in 15 of the 15 of 0.2 eV or more. It missed 34 binding energies by 0.20 eV on average, or 0.05% (RPBE by 0.26 eV and PBEsol by 0.27 eV), and by 0.7 at most. In a change of those from one species or surface to another it missed by 0.29 eV, or 23% of the changes' mean size. That met our own marks. It had no case like this one, with such a species on this sort of substrate, so these values' errors may be larger. The scale of Ti is set in a metallic crystal, and carries over to other materials less well. On such scales r²SCAN's binding energies of gases were off from measurements by -0.1 to +0.1 eV for Sn, -1.2 to -0.3 eV for Ti, -1.1 to -0.3 eV for Cr, +0.3 to +0.4 eV for Fe and +0.2 to +0.9 eV for Co (at most 0.3%), and no other element was tested. A distance between such a line and another element's has that error too, and shifts between like compounds should be surer. On the molecules by which we chose the PAW files, r²SCAN's shifts differed on average from those of all-electron PySCF, whose whole core relaxes, by 0.18 eV for Si (7%; 6 molecules; 0.11 eV in the final-state part alone), 0.09 eV for Cl (3%; 7 molecules; 0.03 eV in the final-state part alone) and 0.09 eV for Ti (3%; 3 molecules; 0.10 eV in the final-state part alone). In tests on Al, Cu or Ru, a line moved by 0.02 eV on average and 0.07 at most with the holes twice as far apart, at the same coverage (6 holes, in PBEsol); by 0.01 eV on average and 0.02 at most with a finer k-mesh (6 holes, in PBEsol); by 0.04 eV on average and 0.14 at most with a cutoff of 600 eV and exact projectors (6 holes, in r²SCAN). At the top of a tall species the holes' distance moved one by 0.11 eV. No thicker slab of a metal was tested. No shift of a surface species from a free molecule was checked against measurements, and such a one also has the error of the face's vacuum level. The lines are for this coverage, and include the field of the species in the other cells. In three PBEsol tests outside metals, a quarter of the coverage moved a line by 0.14 to 0.37 eV, or 14 to 27% of the species' change to the vacuum level. A line also depends on its structure: bonds 0.02 Å shorter moved one molecule's Hf 4f by 0.22 eV.", "substrate": {"about": "Its own lines are of a hole in a supercell of 108 atoms of the bulk crystal, at the slab's calculated lattice. The scales' crystals have lattices of their own, so even a pure metal's line can differ a little from the one that sets its scale.", "binding_energy_eV": {"Ti 2p3/2": {"r²SCAN": 453.35, "RPBE": 453.39, "PBEsol": 453.36}, "Si 2p3/2": {"r²SCAN": 98.97, "RPBE": 99.08, "PBEsol": 99.16}}, "clean_face's_work_function_eV": {"r²SCAN": 3.76, "RPBE": 3.66, "PBEsol": 3.84}, "work_function_with_the_species_in_r²SCAN_eV": 4.21}, "lines": [{"line": "Si 2p3/2", "atom": "Si1", "which_is": "Si in Cl3Si, bonded to 3 Cl, and to Si of the surface", "atoms_like_it_with_itself": 1, "bond_lengths_ang": {"Cl": [2.05, 2.15, 2.15], "surface Si": [2.29]}, "height_over_the_clean_face's_outermost_heavy_atom_ang": 2.3, "binding_energy_eV": {"r²SCAN": 102.13, "RPBE": 101.97, "PBEsol": 101.99}, "shifts": [{"from": "the substrate's own line", "eV": {"r²SCAN": 3.16, "RPBE": 2.89, "PBEsol": 2.83}, "initial-state_part_in_r²SCAN_eV": 2.67, "final-state_part_in_r²SCAN_eV": 0.49}, {"from": "free SiCl4's Si bonded to 4 Cl", "eV": {"r²SCAN": -4.3, "RPBE": -4.28, "PBEsol": -4.15}, "initial-state_part_in_r²SCAN_eV": -1.34, "final-state_part_in_r²SCAN_eV": -2.96}], "in_r²SCAN": {"bader_charge_without_and_with_the_hole_e": [1.53, 0.9], "species'_gain_of_bader_electrons_with_the_hole": 0.89, "correction_for_the_hole's_images_already_included_eV": 0.0}}, {"line": "Cl 2p3/2", "atom": "Cl2", "which_is": "Cl, bonded to Ti of the surface", "atoms_like_it_with_itself": 1, "bond_lengths_ang": {"surface Ti": [2.27]}, "height_over_the_clean_face's_outermost_heavy_atom_ang": 2.4, "binding_energy_eV": {"r²SCAN": 198.07, "RPBE": 198.09, "PBEsol": 198.13}, "shifts": [{"from": "free SiCl4's Cl bonded to Si", "eV": {"r²SCAN": -4.88, "RPBE": -4.85, "PBEsol": -4.72}, "initial-state_part_in_r²SCAN_eV": -2.03, "final-state_part_in_r²SCAN_eV": -2.85}], "in_r²SCAN": {"bader_charge_without_and_with_the_hole_e": [-0.64, -0.01], "species'_gain_of_bader_electrons_with_the_hole": 0.42, "correction_for_the_hole's_images_already_included_eV": -0.02}}, {"line": "Cl 2p3/2", "atom": "Cl3", "which_is": "Cl in Cl3Si, bonded to Si, and to Ti of the surface", "atoms_like_it_with_itself": 2, "bond_lengths_ang": {"Si": [2.15], "surface Ti": [2.71]}, "height_over_the_clean_face's_outermost_heavy_atom_ang": 2.6, "binding_energy_eV": {"r²SCAN": 200.2, "RPBE": 200.08, "PBEsol": 200.09}, "shifts": [{"from": "free SiCl4's Cl bonded to Si", "eV": {"r²SCAN": -2.76, "RPBE": -2.86, "PBEsol": -2.76}, "initial-state_part_in_r²SCAN_eV": -0.05, "final-state_part_in_r²SCAN_eV": -2.71}], "in_r²SCAN": {"bader_charge_without_and_with_the_hole_e": [-0.76, -0.11], "species'_gain_of_bader_electrons_with_the_hole": 0.54, "correction_for_the_hole's_images_already_included_eV": -0.02}}, {"line": "Cl 2p3/2", "atom": "Cl4", "which_is": "Cl in Cl3Si, bonded to Si", "atoms_like_it_with_itself": 1, "bond_lengths_ang": {"Si": [2.05]}, "height_over_the_clean_face's_outermost_heavy_atom_ang": 3.8, "binding_energy_eV": {"r²SCAN": 200.07, "RPBE": 199.96, "PBEsol": 199.93}, "shifts": [{"from": "free SiCl4's Cl bonded to Si", "eV": {"r²SCAN": -2.89, "RPBE": -2.99, "PBEsol": -2.92}, "initial-state_part_in_r²SCAN_eV": -0.48, "final-state_part_in_r²SCAN_eV": -2.41}], "in_r²SCAN": {"bader_charge_without_and_with_the_hole_e": [-0.74, -0.08], "species'_gain_of_bader_electrons_with_the_hole": 0.61, "correction_for_the_hole's_images_already_included_eV": -0.04}}, {"line": "Ti 2p3/2", "atom": "Ti5", "which_is": "surface Ti bonded to 8 Si, and to Cl of the species", "atoms_like_it_with_itself": 3, "bond_lengths_ang": {"Si": "2.57 to 2.92", "species Cl": [2.71]}, "height_over_the_clean_face's_outermost_heavy_atom_ang": 0.0, "binding_energy_eV": {"r²SCAN": 453.87, "RPBE": 453.87, "PBEsol": 453.85}, "shifts": [{"from": "the substrate's own line", "eV": {"r²SCAN": 0.52, "RPBE": 0.48, "PBEsol": 0.49}, "initial-state_part_in_r²SCAN_eV": 0.94, "final-state_part_in_r²SCAN_eV": -0.42}], "in_r²SCAN": {"bader_charge_without_and_with_the_hole_e": [1.27, 0.86], "range_of_the_like_atoms'_initial-state_shifts_from_this_one_eV": [-0.01, 0.32], "correction_for_the_hole's_images_already_included_eV": 0.0}}, {"line": "Si 2p3/2", "atom": "Si6", "which_is": "surface Si bonded to 3 Si and 4 Ti, and to Si of the species", "atoms_like_it_with_itself": 1, "bond_lengths_ang": {"Si": [2.53, 2.57, 2.58], "Ti": [2.59, 2.65, 2.8, 3.01], "species Si": [2.29]}, "height_over_the_clean_face's_outermost_heavy_atom_ang": 0.0, "binding_energy_eV": {"r²SCAN": 99.3, "RPBE": 99.39, "PBEsol": 99.48}, "shifts": [{"from": "the substrate's own line", "eV": {"r²SCAN": 0.32, "RPBE": 0.32, "PBEsol": 0.32}, "initial-state_part_in_r²SCAN_eV": 0.28, "final-state_part_in_r²SCAN_eV": 0.04}], "in_r²SCAN": {"bader_charge_without_and_with_the_hole_e": [-0.15, -1.12], "correction_for_the_hole's_images_already_included_eV": 0.0}}], "agreement_of_the_functionals": {"shifts_whose_sign_they_agree_on": 7, "shifts_whose_sign_they_disagree_on": 0, "their_mean_span": "0.13 eV, or 5% of the shifts' mean size"}, "clean_face's_top_atoms'_binding_energies_in_r²SCAN_eV": ["Si bonded to 2 Si and 4 Ti, 0.1 Å deep: 99.04", "Ti bonded to 8 Si, 0.1 Å deep: 453.74", "Ti bonded to 10 Si, 2.2 Å deep: 453.35", "Ti bonded to 10 Si, 2.1 Å deep: 453.68", "Si bonded to 2 Si and 5 Ti, 2.2 Å deep: 99.11"], "structure": {"about": "In Å, with z along the outward normal. The atoms with lines are numbered, and the rest of the species and the slab's nearest atoms follow.", "cell_ang": [[12.547, 0.0, 0.0], [-1.763, 12.492, 0.0], [0.0, 0.0, 21.0]], "atoms": ["Si1 0.00 0.00 0.00", "Cl2 5.48 -1.27 0.12", "Cl3 -2.04 0.53 0.37", "Cl4 0.49 -1.29 1.52", "Ti5 -2.52 0.23 -2.28", "Si6 0.17 -0.55 -2.21", "Cl 1.20 1.74 0.35", "Ti 5.51 -1.28 -2.15", "Si 0.61 -1.61 -4.47", "Si -2.03 -1.11 -4.41", "Si 2.73 -0.61 -2.34", "Si -2.98 1.54 -4.45", "Si -1.56 -2.46 -2.26", "Ti 1.14 -2.95 -2.35", "Si -3.35 2.71 -2.35", "Ti -0.28 1.00 -4.32", "Ti 1.94 1.88 -2.23", "Si -4.18 -1.95 -2.35", "Si -5.32 0.90 -2.38", "Si -0.80 2.58 -2.40", "Ti -4.76 -0.53 -4.41", "Si 2.44 0.54 -4.44"]}, "run_times": ["the ground state of a slab in VASP, in PBEsol and then RPBE and then r²SCAN (101 atoms): 2,226 s on 16 vCPUs (Intel Xeon).", "a core hole of a slab in VASP, in PBEsol and then RPBE and then r²SCAN, 6 runs (101 atoms): 3,007 to 4,675 s each on 16 vCPUs (AMD EPYC, Intel Xeon)."]}